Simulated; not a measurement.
{"formula": "Cs3CeAc2O6", "space_group": "C2/m", "property": "effective masses", "method": {"name": "r²SCAN+U without spin–orbit coupling or phonons, as the bare bands' conductivity masses, averaged over each edge's carriers at 300 K", "program": "The DFT code and BoltzTraP2 26.3.1"}, "notes": ["A carrier's mass is the harmonic mean over directions.", "The distance to the next band is the least at one k-point, among the states within 0.1 eV of the edge.", "A density-of-states mass is that of one band with both spins which would hold as many carriers.", "Spin–orbit coupling on its heavy atoms can change the masses markedly.", "The moments are held in their order, which a real crystal may have lost at 300 K. Another order, even of nearly the same energy, can halve or double a heavy mass.", "Values are capped at 50 mₑ. A heavier mass is only rough, and the interpolation's noise can make it far too light.", "These masses can depend strongly on the U, and with the same U two codes differed by a quarter in one of our tests. Real carriers in such a crystal may hop as small polarons, which are left out.", "Coordinates of k are in the reciprocal axes of the conventional cell.", "The remaining notes are on the crystal's structure and ground state.", "In our tests on UO₂, CeO₂ and CeF₃, the gap in r²SCAN+U was about 1 to 3 eV too narrow (against the measured gaps in Chen and Kaltsoyannis, J. Phys. Chem. C 126, 11426, 2022; Lukens et al., Chemical Science, 2023; and Itoh et al., Journal of Luminescence, 2009).", "r²SCAN+U can choose the wrong magnetic order, or give one to a crystal that really has none."], "caution": "Some of these results are doubtful; see the notes after them.", "structure": {"cell": {"a": 6.649, "b": 11.515, "c": 7.271, "beta": 107.69}, "sites": [["Cs", "2a", 0, 0, 0], ["Cs", "4g", 0, 0.3355, 0], ["Ce", "2d", 0, 0.5, 0.5], ["Ac", "4h", 0, 0.1668, 0.5], ["O", "4i", 0.2355, 0, 0.6737], ["O", "8j", 0.2184, 0.3391, 0.6728]], "relaxed_in": "r²SCAN+U (U = 1 eV on Ce)", "starting_structure": "a calculated one from the Alexandria database"}, "values": {"electron_mass_mₑ": 0.55, "electron_masses_by_direction_mₑ": {"along b": 0.49, "at 4° from a": 0.51, "at 4° from the normal to the ab plane": 0.68}, "electron_density_of_states_mass_mₑ": 0.89, "effective_density_of_conduction_states_at_300_K_per_cm3": 2.1e+19, "conduction_bottom_at": "zone-boundary point k = (0, 1, 0)", "distance_to_the_next_conduction_band_of_its_spin_eV": 0.92, "distance_to_the_conduction_bottom_of_the_other_spin_eV": 0.02, "hole_mass_mₑ": "over 50", "hole_masses_by_direction_mₑ": {"at 4° from [101]": "over 50", "along b": "over 50", "along [10−1]": "over 50"}, "hole_density_of_states_mass_mₑ": 18, "effective_density_of_valence_states_at_300_K_per_cm3": 1.9e+21, "valence_top_at": "Γ", "distance_to_the_next_valence_band_of_its_spin_eV": 2.56, "distance_to_the_valence_top_of_the_other_spin_eV": 2.56}, "ground_state": {"method": "r²SCAN+U", "program": "dft", "energy_above_hull_meV_per_atom": 6, "magnetic_order": "ferromagnetic", "kind_of_order_is_decided_in_this_method": false}, "notes_on_the_results": {"notes": ["Holes, whose edge lies at Γ: 85 mₑ at 4° from [101], 310 along b and 360 along [10−1], with a harmonic mean of 170. Their density-of-states mass, that of one band with both spins which would hold as many carriers as all their valleys do, is 17.8 mₑ. At the edge's own wavevector, the next band of its spin lies 2.67 eV lower. Among the states within 0.1 eV of the edge, that vertical distance falls to about 2.56 eV. The other spin's edge lies about 2.56 eV lower.", "The gap of these bands, 0.33 eV, is well under HSE06's, 1.71, so their edges may be other states than the real ones, or have other shapes.", "The conduction band may be cerium's 4f, which r²SCAN misplaces.", "The remaining notes are on the crystal's structure and ground state.", "The magnetic order is undecided, since the lowest states are too close to rank with confidence."], "on_the_method": {"known_error": "We have no test on magnets or on bands as narrow as its holes', whose masses depend strongly on the functional and the U, and whose real carriers often hop as small polarons."}}, "run_times": {"this_property": ["r²SCAN+U single point with band energies, 6 runs (12 atoms, 192 k-points, spin-polarised): from 56 s (bands at 63 k-points) to 2.8 min (bands at 320 k-points) on 16 vCPUs (Intel Xeon), summing to 10 min.", "BoltzTraP2, band interpolation and Boltzmann transport (12 atoms, 3 bands, 663 irreducible k-points): 37 s on 4 vCPUs (AMD EPYC).", "Together these used 2.7 vCPU-hours."]}}